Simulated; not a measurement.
{"formula": "CdTaSbO6", "space_group": "P-31c", "property": "band gap", "method": {"name": "HSE06, without phonons or spin–orbit coupling, but for the values that name the coupling", "program": "dft"}, "notes": ["The change that spin–orbit coupling makes to the gap is from HSE06 made self-consistent with it."], "values": {"band_gap_eV": 4.27, "gap_type": "indirect", "valence_top_at": "M", "conduction_bottom_at": "Γ", "least_direct_gap_eV": 4.58, "least_direct_gap_at": "Γ", "band_gap_with_spin_orbit_eV": 4.27, "least_direct_gap_with_spin_orbit_eV": 4.56}, "structure": {"cell": {"a": 5.287, "c": 9.562}, "sites": [["Cd", "2b", 0, 0, 0], ["Ta", "2c", "1/3", "2/3", 0.25], ["Sb", "2d", "2/3", "1/3", 0.25], ["O", "12i", -0.001, 0.3671, 0.1381]], "relaxed_in": "r²SCAN", "starting_structure": "a calculated one from the Alexandria database"}, "ground_state": {"method": "r²SCAN", "program": "dft", "energy_above_hull_meV_per_atom": 58, "band_gap_eV": 3.22, "band_gap_with_spin_orbit_eV": 3.22, "magnetic_order": "none"}, "notes_on_the_results": {"on_the_method": {"known_error": "In our tests on 35 oxides of early transition metals to which it gave over 4 eV, HSE06's gap was always wider than the measured one, mostly an edge of absorption, by 1.0 eV on average."}}, "run_times": {"this_property": ["HSE06 single point (18 atoms, 32 k-points): 14 s on 16 vCPUs (Intel Xeon).", "HSE06+SOC single point (18 atoms, 32 k-points): 1.9 min on 16 vCPUs (Intel Xeon).", "Together these used 34 vCPU-minutes."]}}